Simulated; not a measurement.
{"film": "CoSi2", "face": "CoSi₂(110)", "precursor": "Co(Me-amd)2", "co_reactants": ["SiCl4", "H2"], "abbreviations": {"HMe-amd": "N,N'-dimethylacetamidine, C4H10N2", "Me-amd": "N,N'-dimethylacetamidinate, C4H9N2"}, "about": "A calculated cycle of thermal atomic layer deposition (ALD), in growth on one face of the film itself, so it says nothing of nucleation on another material. Its values are calculated, and use a measurement only where they say so. The precursor and the process may never have been tried, and volatility wasn't calculated. * marks an adsorbed species, (g) a gas and (s) a solid. Formulas show which atoms are joined, and no multiple bonds.", "caveat": "In rev-vdW-DF2's tests of this slab with Cl, CO and an adatom, a finer k-mesh than the energies' moved an energy of adsorption by up to 0.03 eV (1.8%), a wider cell (where the site was the same) by 0.02 eV (1.3%), and more held layers by 0.03 eV (1.8%), where the percentages are of those energies' mean size.", "series": ["Thermal ALD on CoSi₂(110) with SiCl4 and then H2, in which the metal's precursor changes", "Thermal ALD on CoSi₂(110) from Co(Me-amd)2, in which the co-reactant changes", "Thermal ALD from Co(Me-amd)2 and SiCl4 and then H2, in which the film or its face changes"], "conditions": "Co(Me-amd)2 at 10 Pa for 2 s, then SiCl4 at 100 Pa for 10 s, then H2 at 100 Pa for 10 s, each followed by 5 s in vacuum.", "method": {"slab": "The slab was cut from the crystal at rev-vdW-DF2's lattice (a = 5.349 Å), and is 7.6 Å thick, with its lowest 60% of atoms held and Co and Si outermost. In rev-vdW-DF2 its surface energy is 16% above that of the lowest face that was tried, (111), at chemical potentials midway between those of the film's equilibria with its two neighbouring solids.", "dft": "Plane-wave PAW DFT in our DFT code. Each adsorbed fragment and each step was calculated alone on a slab about 11 to 14 Å wide. Learned potentials proposed poses and paths, and rev-vdW-DF2 gave the structures and the adsorbates' harmonic vibrations. r²SCAN+rVV10, optB88-vdW and RPBE are single points on those. optB88-vdW is close kin to rev-vdW-DF2, so their agreement shows little. RPBE has no dispersion, and can leave a molecule unbound on those structures, which acts as a false barrier to its landing, so its kinetics means little for bulky precursors.", "network": "The steps were listed by rule: the loss of each ligand, the scissions of small fragments, chosen transfers of H and of ligands, and the ways to volatile products. A step outside that list may be faster. A metal complex or silane that any of our cycles doses is taken only in the pose in which it lands, even where a step makes it on the face. Some have a form that is lower by 0.2 to about 2 eV, so such a step can be far too slow. A larger ligand breaks down only by the one or two routes that a rough search with the learned potential PET-MAD found easiest, and takes H in one order. That choice matters: for one Ru precursor, adding other cycles' carbon fragments cut the growth 7 to 600 times, and the precursor's own deposition thousands of times.", "rates": "Harmonic transition-state theory, on the adsorbates' own modes less a saddle's lowest, with those under 50 cm⁻¹ raised to that, and ideal gases with their full entropy. There's no tunnelling, and equivalent paths count once. Diffusion and a molecule's landing in its adsorbed state are assumed to have no barrier. An atom joins or leaves a solid, with no barrier, as a bare adatom. On a flat face a lone one usually lies well above the solid, so the last ligand may leave more easily at a real step or island. A metal atom can also do so with one of the face's O, as at a kink, and in a further run with one halogen. Either can give etching, which may or may not be real. Where DFT's layers of a compound film's own elements, or of Al or Zn, gather into islands, atoms also pass straight between those and the solids, which can speed etching as well as growth, though a step's values are a lone adatom's. Other atoms first have to leave theirs.", "simulation": "Our own mean-field rate equations, with 15 sites a nm² and nothing fitted to measurements, ran from the clean face for up to 100 cycles. Residues can go on building up for thousands, so even a growth that isn't marked as still changing may later fall, or stop. By-products never return, one with a metal, Si or B but no C or H leaves no faster than its vapour pressure in that functional allows (where it isn't also a reactant, and the calculated solids and 100 Pa of O2 can make it up; RPBE's is often many powers of ten above the others', and can give false etching), and the face keeps its structure. In a cycle, residues stay on top and block the face, and a solid that their chemical potentials favour is only noted. The precursor was also run by itself, on the steps that all its cycles on this face share, and once more with its metal's carbides, nitrides, oxides and phosphides free to grow and one atomic layer of the film within reach. Any carbon of its own can also become graphite, with no barrier, in a third such run, and in no other. In those three its own O, and its N except on a nitride, are crowded as its other fragments are. No other solid has a surface of its own, so the model can miss the growth of an oxide that ends a real window. The cycles ended sooner only where they repeated exactly, or were very slow to integrate. Any others are marked as still changing if their deposit varied by over 5% plus 0.005 atoms a nm² in the last 30, unless they swing. A swing's mean can depend on the time steps. The metal and each calculated compound of the film's two elements can grow, with no barrier to nucleation or to mixing, though a bare metal atom reaches a compound only through its pure solid, and one atomic layer of the earlier film can react in each cycle, or in the whole of a reactant's run by itself. Many windows rest on that depth. Si or B that nothing takes up stays adsorbed, so its dose limits itself by assumption. Bare foreign adatoms that are under 1e-20 a site name no solid, unless the face also holds islands of them, or bare carbon chains.", "crowding": "A fragment's binding weakens as in DFT's layers of it, or of one with the same two or more atoms other than H, and steeply beyond the densest, which a small cell can make too sharp for a large ligand. Any other, and NH3, is raised by the layer's spreading pressure times its van der Waals footprint, and if it's volatile by at most its binding. Any attraction in DFT's layers is left out, unless single atoms gather into islands. A gas with a calculated vapour pressure counts as volatile above 1e-4 Pa, a sharp switch that can itself start or stop the growth. Only this cycle's own layers lend their curves, so another cycle on this face may crowd the same fragment differently. A molecule that may lie on top of the layer takes almost no room, so one that evaporates slowly can pile up past a layer. A metal complex's saddle is raised as its reactants are, and any other by the mean of its two sides. There are no hydrogen bonds between unlike species, so NH3 and H2O are hindered too much. In 5678 of our rev-vdW-DF2 calculations of a fragment or a saddle in a layer of another, made after this rule was chosen, the mean rise was 0.52 eV, and 0.80 eV by this rule, whose mean error was 0.50 eV (77% of the rises' mean size). 40% of those layers were of O, CO, Cl or F, and 75% on pure metals. A full layer can jam, since a step's products need their whole size in it, which can give a false lack of growth. Growth can be very sensitive to those sizes: making one residue 7% smaller cut one cycle's a hundredfold, and giving fragments that differ only in H their own sizes, in place of one, moved some onsets by over 200 K, in several functionals alike. The model also assumes that H crowds only H, that bare metal atoms crowd only each other, that a co-reactant's own O, N, halogen, Si, B, Al or Zn species crowd only each other (but for O beside a halide or oxide precursor), and that all the rest crowd each other. In DFT's layers those groups do crowd each other. The assumption stands in for a real layer's defects and for reactions on top of it, so the groups' amounts can add up to more than a real face holds. One further run has a single group. Where a layer was calculated in two cells, and its lone fragment binds more strongly in the wider one than in the narrower, that gain is left out, as is any smaller repulsion."}, "checks_against_measurements": ["This model missed our pass mark against published processes (70% of each outcome right, and temperatures within 50 K, better than guessing their median and 75% in order). So did an earlier version, whose cases guided its changes. It ran at its own doses, on flat faces, and is fitted to no case, but wasn't built blind to any. Growth counted, self-limited or not, at any temperature that the paper tried, unless one foreign solid stayed favoured. The figures are rev-vdW-DF2's. Its new cases are too few for a pass. Of 6 processes that grew the metal, it grew it in 3, but all of those are just old cases with one more dose. In 6 that grew an oxide or a nitride, it grew no metal, but nothing else either. For 7 precursors, its temperatures of decomposition were a mean 219 K from the published ones (42% of the absolute temperature; +162 K with its sign), or 120 K (23%; +40 K) if their carbon can become graphite, against 85 K for guessing their median. Many of the published ones are only upper bounds, and one is disputed. On the old cases, which are no test of the changes, it grew the metal in 19 of the 24 that did (RPBE in 4, and rev-vdW-DF2 in 2 if every adsorbate crowds every other), and wrongly in 3 of the 11 that didn't. It was off by 78 K (16%; +58 K) in 18 lowest reported temperatures of growth, against 47 K for guessing, and by 267 K (50%; +255 K) in 8 of decomposition, or 126 K (24%; +37 K) with graphite, against 86 K. Temperatures outside 50 to 650 °C count as those ends, and without graphite 9 of the 15 precursors didn't decompose below 650 °C. Most of the processes that grew the metal burn the ligands of Ru, Rh or Ir, and none confirms the model's growth from a chloride, or of a silicide or an aluminide.", "The model also missed our pass mark on published processes for Co, Cu, Ni, Pt, W and four nitrides, with no silicide or aluminide among them. They were listed beforehand, but the model was then changed after runs on closely related cycles, and a few weren't calculated. In rev-vdW-DF2 it grew the metal in 13 of 15 that did (7 if every adsorbate crowds every other, and 4 in RPBE), though two of those were only a Cu precursor's own decomposition. The count stayed at 13 until more of nitrogen's steps were added, which made it 14, but that came after these results had been seen, so the gain is no test. It grew the metal in just 2 of 12 more that had been set aside as poorer tests. It grew a conducting nitride in 2 of 10 that did, and only from 450 °C. Of 28 that gave an oxide, another nitride or nothing, it wrongly grew the conductor in 11 (4 with that crowding), and nothing in 14. With O₂ or O₃ as the only co-reactant, all 12 processes of Co, Cu, Ni and W really gave oxides, but it gave the metal in 7. It was off by a mean 122 K (23% of the absolute temperature; +89 K with its sign) in 11 lowest reported temperatures of growth, most of all on the nitrides, against 79 K for guessing their median. In 11 temperatures of decomposition, many only bounds and none on Cu or Ni, it was off by 264 K (51%; +264 K), or 135 K (26%; +84 K) with graphite, against 66 K. Those figures count as 650 °C the 2 that didn't grow below that, and the 7 that didn't decompose (1 with graphite).", "Against the tabulated enthalpies of 26 whole reactions of 12 precursors (halides, carbonyls and RuO₄), for each molecule of precursor, the mean absolute error was 1.57 eV (47% of the mean size) in rev-vdW-DF2, 1.59 (47%) in r²SCAN+rVV10, 1.94 (57%) in optB88-vdW and 1.76 (52%) in RPBE. Every one was too far uphill in every method, so the methods' spread doesn't show this error. VASP repeated three of them in all but RPBE, and was a further 0.05 to 0.36 eV uphill (2% to 13% of the error). In rev-vdW-DF2, 93 differences between them of over 0.3 eV (5.1 on average) were 15% off, and 95% had the right sign. So rev-vdW-DF2 missed our pass mark (0.5 eV and 15%). For 3 that burn two precursors' ligands, the mean absolute error was 5.53 eV (8.9% of the mean size) in rev-vdW-DF2, 4.46 (7.1%) in r²SCAN+rVV10, 5.67 (9.1%) in optB88-vdW and 4.88 (7.8%) in RPBE. So rev-vdW-DF2 missed our pass mark (the same).", "Against 15 barriers of small molecules on Ru, Rh, Ir and NiAl, derived from measurements (three are those of functionals that match molecular beams, one of them RPBE), the mean absolute error was 0.41 eV (46% of the mean size) in rev-vdW-DF2, 0.50 (55%) in r²SCAN+rVV10, 0.35 (39%) in optB88-vdW and 0.16 (18%) in RPBE. On average rev-vdW-DF2 put the 7 from the gas 0.56 eV (77%) too low, the 5 splittings on the surface 0.29 eV (31%) too low and the 3 recombinations 0.28 eV (22%) too high. In rev-vdW-DF2, 29 differences between them of over 0.2 eV (0.87 on average) were 58% off, and 86% had the right sign. So rev-vdW-DF2 missed our pass mark (0.2 eV and 25%, with differences under 50% off and 85% right in sign). RPBE met it. Trends between faces are barely tested. No measured case had a halogen, a precursor or a large ligand, or was on Mo or a silicide.", "Against 9 binding energies of H, O and small molecules on Ru, Rh and Ir, derived from measurements, the mean absolute error was 0.33 eV (29% of the mean size) in rev-vdW-DF2, 0.49 (43%) in r²SCAN+rVV10, 0.33 (29%) in optB88-vdW and 0.29 (25%) in RPBE. In rev-vdW-DF2, all of them were too strong. RPBE's error is mostly that of NH₃ and two alkanes, which it binds too weakly or not at all. In rev-vdW-DF2, 7 differences between them of over 0.2 eV (0.61 on average) were 25% off, and 100% had the right sign. So rev-vdW-DF2 missed our pass mark (0.2 eV and 25%, with differences under 50% off and 85% right in sign). Trends between faces are barely tested. No measured case had a halogen, a precursor or a large ligand, or was on Mo or a compound."], "this_network": {"fragments": 84, "steps": {"with a saddle": 123, "with no saddle on their lowest proposed path": 1, "dropped, since a fragment of theirs falls apart by itself": 2}, "layers": 18}, "how_steps_are_given": "Each functional's list is the reaction energy and the barrier (electronic, in eV), and log10 of the rate constant per second at 200, 300 and 400 °C. All are for the bare face, and count from reactants that lie apart, so crowding changes them. A rate is the constant times each reactant's coverage, and a landing's is for one site at its dose's pressure. The bonds and the prefactor are rev-vdW-DF2's, and the prefactor goes with the electronic barrier at 300 °C. The lists of fastest steps rank only scissions, chosen transfers and desorption, and not additions or most other reverse steps, which may be faster.", "cycle": {"simulation": "rev-vdW-DF2's at 300 °C", "outcome": "self-limited growth, off the film's composition", "its last cycle's balance for each Co atom, to two figures, without traces but with side reactions, which an endless supply of gas can make huge": "Co(Me-amd)2(g) → Co(s) + C2H4(g) + 0.89 C2H2(g) + 4 HCN(g) + 3.7 H2(g) + 0.21 CH4(g)", "route": "One closed route along that cycle's net flows, for one unit of Co. Others run beside it, so its net reaction needn't be the balance. On balance this route takes up no SiCl4 and H2.", "net": {"reaction": "Co(Me-amd)2(g) → Co(s) + C2H4(g) + C2H2(g) + 4 HCN(g) + 4 H2(g)", "electronic energy, and free energy at 200, 300 and 400 °C with each gas at 1 bar, in eV": {"rev-vdW-DF2": [9.06, 1.76, 0.51, -0.75], "r²SCAN+rVV10": [10.03, 2.73, 1.48, 0.22], "optB88-vdW": [8.77, 1.46, 0.22, -1.04], "RPBE": [7.52, 0.22, -1.03, -2.29]}, "agreement": "The functionals disagree on the sign at 300 °C, where they differ by up to 2.51 eV, or 310% of its mean size.", "by_other_methods": {"about": "Enthalpy at 298 K, partly from measurement. The gases and the solid's free atoms are in each method, in Gaussians, with rev-vdW-DF2's vibrations. The atoms condense by their elements' measured enthalpies of sublimation (CRC Handbook, 2000), and a compound forms from its elements in rev-vdW-DF2. It has no spin–orbit coupling, whose lowering of a heavy atom would put deposition further downhill. No rate or simulation uses it. Against the tabulated enthalpies of 12 reductions of gaseous halides and oxides by H₂, the mean absolute error was 0.46 eV (20% of the mean size) in ωB97M-V, 0.55 (23%) in ωB97M(2) and 0.35 (15%) in CCSD(T). So ωB97M-V missed our pass mark (0.5 eV and 15%). On the 26 reactions by which the slabs' methods were checked, the mean absolute error was 0.72 eV (21% of the mean size) in ωB97M-V, 0.85 (25%) in ωB97M(2) and 0.32 (9.4%) in CCSD(T). On the 3 that burn ligands, the mean absolute error was 1.68 eV (2.7% of the mean size) in ωB97M-V, 1.68 (2.7%) in ωB97M(2) and 0.32 (2.1%) in CCSD(T) (on the 1 that gave a value). No scored case had Rh or Ir. The double hybrid ωB97M(2) can break down on Ni and Co complexes: it gives 4.0 eV for Ni(CO)4 → Ni + 4 CO, over twice CCSD(T)'s 1.9. No scored case had Co.", "enthalpy_at_25_°C_eV": {"ωB97M-V": 7.37, "ωB97M(2)": 7.23}}}, "doses": [{"dose": "Co(Me-amd)2", "sum": "Co(Me-amd)2(g) → Co(s) + C2H2(g) + 2 CHCN* + 2 HCN(g) + 6 H2(g)", "steps": [{"step": "Co(Me-amd)2(g) → Co(Me-amd)2*", "rev-vdW-DF2": [-3.51, 0.0, 3.7, 3.7, 3.7], "r²SCAN+rVV10": [-3.77, 0.0, 3.7, 3.7, 3.7], "optB88-vdW": [-3.5, 0.0, 3.7, 3.7, 3.7], "RPBE": [-0.51, 0.0, -3.4, -4.2, -4.7]}, {"step": "Co(Me-amd)2* → Co(Me-amd)* + Me-amd*", "note": "Its top is the highest of several saddles.", "rev-vdW-DF2": [-2.48, 0.5, 7.1, 8.0, 8.7], "r²SCAN+rVV10": [-2.49, 0.63, 5.7, 6.9, 7.7], "optB88-vdW": [-2.38, 0.57, 6.4, 7.4, 8.2], "RPBE": [-3.14, 0.63, 5.7, 6.8, 7.7], "bonds_at_the_saddle": "Co–N 1.96 Å", "log10_prefactor": 12.4}, {"step": "Co(Me-amd)* → Co(CH3NC(CH3)NCH2)* + H*", "times": "2", "rev-vdW-DF2": [0.05, 0.8, 5.6, 6.9, 7.8], "r²SCAN+rVV10": [-0.08, 0.77, 6.0, 7.2, 8.0], "optB88-vdW": [0.08, 0.88, 4.8, 6.2, 7.2], "RPBE": [0.21, 0.88, 4.9, 6.3, 7.2], "bonds_at_the_saddle": "C–H 1.61 Å", "log10_prefactor": 14.0}, {"step": "Co(CH3NC(CH3)NCH2)* → Co* + CH3NC(CH3)NCH2*", "times": "2", "rev-vdW-DF2": [-0.69, 0.28, 10.5, 11.0, 11.3], "r²SCAN+rVV10": [-0.72, 0.27, 10.6, 11.0, 11.4], "optB88-vdW": [-0.71, 0.34, 9.9, 10.5, 10.9], "RPBE": [-0.81, 0.23, 11.0, 11.4, 11.7], "bonds_at_the_saddle": "Co–C 2.19 Å", "log10_prefactor": 13.4}, {"step": "Co* + Me-amd* → Co(Me-amd)*", "rev-vdW-DF2": [0.48, 0.96, 2.8, 4.5, 5.7], "r²SCAN+rVV10": [0.48, 0.96, 2.8, 4.5, 5.7], "optB88-vdW": [0.5, 0.99, 2.5, 4.3, 5.5], "RPBE": [0.55, 1.14, 0.9, 2.9, 4.4], "bonds_at_the_saddle": "Co–N 2.36 Å", "log10_prefactor": 13.0}, {"step": "CH3NC(CH3)NCH2* → CH3NC(CH3)NCH* + H*", "times": "2", "rev-vdW-DF2": [0.51, 0.9, 5.1, 6.5, 7.5], "r²SCAN+rVV10": [0.47, 0.87, 5.4, 6.8, 7.7], "optB88-vdW": [0.52, 0.99, 4.2, 5.7, 6.9], "RPBE": [0.68, 1.03, 3.7, 5.4, 6.6], "bonds_at_the_saddle": "C–H 1.69 Å", "log10_prefactor": 14.4}, {"step": "CH3NC(CH3)NCH* → CH3CNCH* + CH3N*", "times": "2", "rev-vdW-DF2": [-0.24, 0.86, 4.4, 5.9, 6.9], "r²SCAN+rVV10": [-0.44, 0.81, 4.9, 6.3, 7.3], "optB88-vdW": [-0.2, 0.95, 3.5, 5.1, 6.3], "RPBE": [-0.31, 1.11, 1.7, 3.7, 5.0], "bonds_at_the_saddle": "C–N 2.01 Å", "log10_prefactor": 13.5}, {"step": "CH3CNCH* → CH2CNCH* + H*", "times": "2", "rev-vdW-DF2": [0.28, 0.63, 7.3, 8.2, 8.9], "r²SCAN+rVV10": [0.24, 0.66, 7.0, 8.0, 8.7], "optB88-vdW": [0.33, 0.74, 6.1, 7.3, 8.1], "RPBE": [0.56, 0.92, 4.2, 5.7, 6.7], "bonds_at_the_saddle": "C–H 1.58 Å", "log10_prefactor": 13.8}, {"step": "CH2CNCH* → CH2CN* + CH*", "times": "2", "rev-vdW-DF2": [-0.04, 1.17, 1.3, 3.4, 4.9], "r²SCAN+rVV10": [-0.05, 1.26, 0.4, 2.6, 4.2], "optB88-vdW": [-0.16, 1.05, 2.5, 4.4, 5.8], "RPBE": [-0.16, 1.05, 2.5, 4.4, 5.8], "bonds_at_the_saddle": "C–N 2.25 Å", "log10_prefactor": 13.7}, {"step": "CH2CN* → CHCN* + H*", "times": "2", "rev-vdW-DF2": [0.22, 0.67, 7.5, 8.5, 9.2], "r²SCAN+rVV10": [-0.17, 0.48, 9.5, 10.2, 10.7], "optB88-vdW": [0.36, 0.86, 5.5, 6.8, 7.8], "RPBE": [0.29, 0.81, 6.0, 7.3, 8.2], "bonds_at_the_saddle": "C–H 1.75 Å", "log10_prefactor": 14.4}, {"step": "CH3N* → CH2N* + H*", "times": "2", "rev-vdW-DF2": [0.74, 1.23, 0.5, 2.5, 3.9], "r²SCAN+rVV10": [0.7, 1.28, -0.1, 2.0, 3.5], "optB88-vdW": [0.77, 1.26, 0.1, 2.2, 3.6], "RPBE": [0.79, 1.41, -1.4, 0.9, 2.5], "bonds_at_the_saddle": "C–H 1.68 Å", "log10_prefactor": 13.3}, {"step": "CH2N* → HCN* + H*", "times": "2", "rev-vdW-DF2": [0.41, 1.13, 2.2, 4.1, 5.4], "r²SCAN+rVV10": [0.16, 1.13, 2.2, 4.1, 5.4], "optB88-vdW": [0.5, 1.18, 1.7, 3.6, 5.0], "RPBE": [0.56, 1.18, 1.7, 3.7, 5.0], "bonds_at_the_saddle": "C–H 1.62 Å", "log10_prefactor": 14.1}, {"step": "HCN* → HCN(g)", "times": "2", "rev-vdW-DF2": [1.46, 1.46, 2.2, 4.8, 6.6], "r²SCAN+rVV10": [1.75, 1.75, -0.9, 2.2, 4.4], "optB88-vdW": [1.39, 1.39, 3.0, 5.4, 7.1], "RPBE": [0.78, 0.78, 9.4, 10.7, 11.7], "log10_prefactor": 17.6}, {"step": "Co* → Co(s)", "reaction_energy_eV": {"rev-vdW-DF2": 1.18, "r²SCAN+rVV10": 1.08, "optB88-vdW": 1.07, "RPBE": 1.26}}, {"step": "CH* + H* → CH2*", "rev-vdW-DF2": [-0.41, 0.88, 4.1, 5.7, 6.9], "r²SCAN+rVV10": [-0.22, 1.2, 0.8, 3.0, 4.6], "optB88-vdW": [-0.49, 0.8, 5.0, 6.5, 7.5], "RPBE": [-0.45, 0.85, 4.4, 6.0, 7.1], "bonds_at_the_saddle": "C–H 1.68 Å", "log10_prefactor": 13.5}, {"step": "CH2* + CH* → CH2CH*", "rev-vdW-DF2": [0.04, 1.2, 0.1, 2.3, 3.9], "r²SCAN+rVV10": [0.27, 1.44, -2.5, 0.2, 2.1], "optB88-vdW": [0.04, 1.18, 0.2, 2.5, 4.0], "RPBE": [0.04, 1.23, -0.3, 2.0, 3.6], "bonds_at_the_saddle": "C–C 2.06 Å", "log10_prefactor": 12.9}, {"step": "CH2CH* → C2H2* + H*", "rev-vdW-DF2": [0.11, 0.73, 6.2, 7.4, 8.2], "r²SCAN+rVV10": [-0.11, 0.63, 7.3, 8.2, 8.9], "optB88-vdW": [0.18, 0.81, 5.3, 6.6, 7.5], "RPBE": [0.22, 0.8, 5.4, 6.7, 7.6], "bonds_at_the_saddle": "C–H 1.45 Å", "log10_prefactor": 13.8}, {"step": "C2H2* → C2H2(g)", "rev-vdW-DF2": [2.65, 2.65, -10.1, -5.3, -2.0], "r²SCAN+rVV10": [3.03, 3.03, -14.1, -8.6, -4.8], "optB88-vdW": [2.56, 2.56, -9.1, -4.5, -1.3], "RPBE": [2.01, 2.01, -3.2, 0.3, 2.8], "log10_prefactor": 18.0}, {"step": "2 H* → H2*", "times": "6", "rev-vdW-DF2": [0.13, 0.34, 10.7, 11.4, 11.8], "r²SCAN+rVV10": [0.29, 0.49, 9.2, 10.1, 10.7], "optB88-vdW": [0.09, 0.34, 10.7, 11.4, 11.8], "RPBE": [0.07, 0.31, 11.1, 11.7, 12.1], "bonds_at_the_saddle": "H–H 1.38 Å", "log10_prefactor": 14.4}, {"step": "H2* → H2(g)", "times": "6", "rev-vdW-DF2": [0.39, 0.39, 11.3, 11.8, 12.2], "r²SCAN+rVV10": [0.52, 0.52, 9.9, 10.7, 11.2], "optB88-vdW": [0.36, 0.36, 11.6, 12.1, 12.4], "RPBE": [0.22, 0.22, 13.0, 13.1, 13.1], "log10_prefactor": 15.3}]}, {"dose": "H2", "sum": "2 CHCN* + 2 H2(g) → C2H4(g) + 2 HCN(g)", "steps": [{"step": "CHCN* → CN* + CH*", "times": "2", "rev-vdW-DF2": [0.31, 1.22, 0.4, 2.6, 4.1], "r²SCAN+rVV10": [0.13, 1.36, -1.1, 1.3, 3.1], "optB88-vdW": [0.3, 1.19, 0.7, 2.8, 4.3], "RPBE": [0.24, 1.2, 0.6, 2.7, 4.3], "bonds_at_the_saddle": "C–C 2.38 Å", "log10_prefactor": 13.3}, {"step": "H2(g) → H2*", "times": "2", "rev-vdW-DF2": [-0.39, 0.0, 5.8, 5.7, 5.7], "r²SCAN+rVV10": [-0.52, 0.0, 5.8, 5.7, 5.7], "optB88-vdW": [-0.36, 0.0, 5.8, 5.7, 5.7], "RPBE": [-0.22, 0.0, 5.7, 5.5, 5.3]}, {"step": "H2* → 2 H*", "times": "2", "rev-vdW-DF2": [-0.13, 0.21, 12.0, 12.3, 12.5], "r²SCAN+rVV10": [-0.29, 0.2, 12.2, 12.5, 12.7], "optB88-vdW": [-0.09, 0.25, 11.7, 12.0, 12.3], "RPBE": [-0.07, 0.24, 11.8, 12.1, 12.3], "bonds_at_the_saddle": "H–H 1.38 Å", "log10_prefactor": 14.2}, {"step": "CN* + H* → HCN*", "times": "2", "rev-vdW-DF2": [-0.37, 0.52, 7.4, 8.3, 9.0], "r²SCAN+rVV10": [-0.22, 0.87, 3.7, 5.3, 6.4], "optB88-vdW": [-0.38, 0.52, 7.4, 8.3, 9.0], "RPBE": [-0.41, 0.55, 7.1, 8.1, 8.8], "bonds_at_the_saddle": "C–H 1.75 Å", "log10_prefactor": 12.9}, {"step": "HCN* → HCN(g)", "times": "2", "values": "as above"}, {"step": "CH* + H* → CH2*", "values": "as above"}, {"step": "CH2* + CH* → CH2CH*", "values": "as above"}, {"step": "CH2CH* + H* → C2H4*", "rev-vdW-DF2": [-0.28, 0.79, 4.6, 6.1, 7.1], "r²SCAN+rVV10": [-0.17, 0.72, 5.4, 6.7, 7.6], "optB88-vdW": [-0.41, 0.9, 3.5, 5.1, 6.3], "RPBE": [-0.44, 0.85, 4.0, 5.5, 6.6], "bonds_at_the_saddle": "C–H 1.46 Å", "log10_prefactor": 13.0}, {"step": "C2H4* → C2H4(g)", "rev-vdW-DF2": [1.42, 1.42, 2.6, 5.1, 6.8], "r²SCAN+rVV10": [1.61, 1.61, 0.6, 3.5, 5.4], "optB88-vdW": [1.48, 1.48, 1.9, 4.5, 6.3], "RPBE": [0.85, 0.85, 8.7, 10.1, 11.1], "log10_prefactor": 17.6}]}]}, "competing_reactions": {"fastest_steps_of_each_reactant_and_ligand": {"Co(Me-amd)2*": [{"step": "Co(Me-amd)2* → Co(Me-amd)* + Me-amd*", "values": "as above"}, {"step": "Co(Me-amd)2* → Co(CH3NC(CH3)NCH2)(Me-amd)* + H*", "rev-vdW-DF2": [-0.41, 0.98, 3.7, 5.3, 6.5], "r²SCAN+rVV10": [-0.5, 0.92, 4.4, 5.9, 7.0], "optB88-vdW": [-0.39, 1.15, 1.9, 3.9, 5.3], "RPBE": [-0.8, 1.04, 3.1, 4.8, 6.1], "bonds_at_the_saddle": "C–H 1.47 Å", "log10_prefactor": 14.0}, {"step": "Co(Me-amd)2* + H* → Co(Me-amd)* + HMe-amd*", "note": "Its top is the highest of several saddles.", "rev-vdW-DF2": [-2.24, 1.08, 2.1, 4.1, 5.5], "r²SCAN+rVV10": [-2.14, 1.28, 0.0, 2.3, 4.0], "optB88-vdW": [-2.19, 1.12, 1.7, 3.7, 5.2], "RPBE": [-2.82, 1.01, 2.8, 4.7, 6.0], "bonds_at_the_saddle": "Co–N 1.92 Å, N–H 1.41 Å", "log10_prefactor": 13.6}, {"step": "Co(Me-amd)2* → Co(Me-amd)2(g)", "rev-vdW-DF2": [3.51, 3.51, -11.8, -5.4, -1.0], "r²SCAN+rVV10": [3.77, 3.77, -14.6, -7.7, -2.9], "optB88-vdW": [3.5, 3.5, -11.7, -5.3, -0.9], "RPBE": [0.51, 0.51, 13.0, 13.1, 13.1], "log10_prefactor": 25.5}], "SiCl4*": [{"step": "SiCl4* → SiCl4(g)", "rev-vdW-DF2": [0.42, 0.42, 11.8, 12.4, 12.7], "r²SCAN+rVV10": [0.51, 0.51, 10.9, 11.6, 12.1], "optB88-vdW": [0.53, 0.53, 10.6, 11.4, 11.9], "RPBE": [-0.26, 0.0, 13.0, 13.1, 13.1], "log10_prefactor": 16.1}, {"step": "SiCl4* → SiCl3* + Cl*", "rev-vdW-DF2": [-0.99, 0.47, 7.2, 8.1, 8.7], "r²SCAN+rVV10": [-1.09, 0.6, 5.8, 6.9, 7.7], "optB88-vdW": [-0.89, 0.51, 6.8, 7.8, 8.4], "RPBE": [-0.53, 0.81, 3.6, 5.0, 6.1], "bonds_at_the_saddle": "Si–Cl 2.06 Å", "log10_prefactor": 12.2}], "H2*": [{"step": "H2* → 2 H*", "values": "as above"}, {"step": "H2* → H2(g)", "values": "as above"}], "Me-amd*": [{"step": "Me-amd* → CH3CNCH3* + CH3N*", "rev-vdW-DF2": [-0.64, 0.71, 5.5, 6.7, 7.5], "r²SCAN+rVV10": [-0.71, 0.72, 5.4, 6.6, 7.4], "optB88-vdW": [-0.73, 0.75, 5.1, 6.4, 7.3], "RPBE": [-0.65, 1.02, 2.2, 4.0, 5.2], "bonds_at_the_saddle": "C–N 1.80 Å", "log10_prefactor": 12.9}, {"step": "Me-amd* → CH3NC(CH3)NCH2* + H*", "rev-vdW-DF2": [-0.16, 0.96, 3.7, 5.2, 6.3], "r²SCAN+rVV10": [-0.31, 0.91, 4.3, 5.7, 6.7], "optB88-vdW": [-0.14, 1.04, 2.9, 4.6, 5.7], "RPBE": [-0.05, 1.08, 2.5, 4.2, 5.4], "bonds_at_the_saddle": "C–H 1.56 Å", "log10_prefactor": 13.7}]}, "the_precursor_alone": {"about": "One dose and purge of the precursor on the clean face at 400 °C, in rev-vdW-DF2's simulation.", "gases_given_off_less_taken_up_per_nm2": {"H2(g)": 21, "HCN(g)": 10, "C2H2(g)": 4.0, "Co(Me-amd)2(g)": -3.6, "CH3CHNCH3(g)": 0.11}, "left_on_each_nm2": {"Si*": 5.1, "CHCN*": 4.1, "Co*": 4.0, "C2*": 1.1, "N*": 0.065}, "one_of_its_routes": "Co(Me-amd)2(g) → Co* + C2H2(g) + 2 CHCN* + 2 HCN(g) + 6 H2(g)", "steps": [{"step": "Co(Me-amd)2(g) → Co(Me-amd)2*", "values": "as above"}, {"step": "Co(Me-amd)2* → Co(Me-amd)* + Me-amd*", "values": "as above"}, {"step": "Co(Me-amd)* → Co(CH3NC(CH3)NCH2)* + H*", "values": "as above"}, {"step": "Co(CH3NC(CH3)NCH2)* → Co* + CH3NC(CH3)NCH2*", "values": "as above"}, {"step": "CH3NC(CH3)NCH2* → CH3NC(CH3)NCH* + H*", "values": "as above"}, {"step": "Me-amd* → CH3CNCH3* + CH3N*", "values": "as above"}, {"step": "CH3NC(CH3)NCH* → CH3CNCH* + CH3N*", "values": "as above"}, {"step": "CH3CNCH3* → CH3CNCH2* + H*", "rev-vdW-DF2": [0.4, 1.13, 1.8, 3.7, 5.0], "r²SCAN+rVV10": [0.26, 1.1, 2.1, 3.9, 5.2], "optB88-vdW": [0.48, 1.23, 0.7, 2.8, 4.2], "RPBE": [0.57, 1.31, -0.2, 2.0, 3.6], "bonds_at_the_saddle": "C–H 1.58 Å", "log10_prefactor": 13.6}, {"step": "CH3CNCH2* → CH3CNCH* + H*", "rev-vdW-DF2": [0.36, 0.89, 5.0, 6.4, 7.5], "r²SCAN+rVV10": [0.16, 0.89, 5.0, 6.5, 7.5], "optB88-vdW": [0.43, 1.0, 3.9, 5.5, 6.6], "RPBE": [0.4, 1.08, 3.0, 4.8, 6.1], "bonds_at_the_saddle": "C–H 1.71 Å", "log10_prefactor": 14.3}, {"step": "CH3CNCH* → CH2CNCH* + H*", "times": "2", "values": "as above"}, {"step": "CH2CNCH* → CH2CN* + CH*", "times": "2", "values": "as above"}, {"step": "CH2CN* → CHCN* + H*", "times": "2", "values": "as above"}, {"step": "CH3N* → CH2N* + H*", "times": "2", "values": "as above"}, {"step": "CH2N* → HCN* + H*", "times": "2", "values": "as above"}, {"step": "HCN* → HCN(g)", "times": "2", "values": "as above"}, {"step": "2 CH* → C2H2*", "rev-vdW-DF2": [-0.26, 1.56, -3.1, -0.2, 1.8], "r²SCAN+rVV10": [-0.06, 1.95, -7.2, -3.6, -1.1], "optB88-vdW": [-0.27, 1.45, -2.0, 0.7, 2.6], "RPBE": [-0.19, 1.65, -4.1, -1.0, 1.1], "bonds_at_the_saddle": "C–C 2.54 Å", "log10_prefactor": 13.5}, {"step": "C2H2* → C2H2(g)", "values": "as above"}, {"step": "2 H* → H2*", "times": "6", "values": "as above"}, {"step": "H2* → H2(g)", "times": "6", "values": "as above"}]}, "by_thermodynamics": {"about": "Each reactant's most favourable overall reaction by itself or with the film, whatever its rate, among the calculated solids and this network's gases, by rev-vdW-DF2's free energy at 300 °C.", "Co(Me-amd)2": {"reaction": "12 CoSi2(s) + Co(Me-amd)2(g) → Si3N4(s) + 13 CoSi(s) + 8 SiC(s) + 9 H2(g)", "electronic energy, and free energy at 200, 300 and 400 °C with each gas at 1 bar, in eV": {"rev-vdW-DF2": [-10.96, -15.92, -16.57, -17.21], "r²SCAN+rVV10": [-11.09, -16.06, -16.7, -17.34], "optB88-vdW": [-11.5, -16.46, -17.11, -17.75], "RPBE": [-7.06, -12.03, -12.67, -13.31]}, "agreement": "The functionals agree on the sign at 300 °C, where they differ by up to 4.44 eV, or 28% of its mean size."}, "SiCl4": "none", "H2": "none"}, "decomposition_in_the_gas": {"method": "Single points in Gaussian bases in our DFT code, on PBE0-D3(BJ) structures, for the single steps that a search with the learned potential OrbMol-v2 found likeliest. Saddles have transition-state theory's rates, and bonds that break without one a ceiling, from rejoining at every collision. The rates are for 10 Pa of the vapour in 100 Pa of N2, and are forward ones alone, so less is lost where the products rejoin. Surfaces, chains and routes of several steps aren't counted, and can be far faster. Against 5 measured rates of silanes' and aluminium alkyls' eliminations at high pressure, the rates were off by a mean factor of 18.1 in ωB97M-V, 19.8 in PBE0-D3(BJ) and 86.0 in r²SCAN-D4. As free-energy barriers, in ωB97M-V, 8 differences between them of over 0.2 eV (0.68 on average) were 29% off, and 100% had the right sign. So ωB97M-V missed our pass mark (tenfold, with differences under 50% off and 85% right in sign). No transition metal's rate was checked, nor the slowing at low pressure. These rates aren't in the simulation.", "Co(Me-amd)2": {"fastest_at_400_°C": "Co(Me-amd)2 → CoH(Me-amd) + CH3NC(CH3)NCH2", "log10 of a ceiling on the calculated channels' forward rate per second at 200, 300 and 400 °C": {"ωB97M-V": [-8.4, -3.3, 0.2], "PBE0-D3(BJ)": [-9.8, -4.4, -0.7], "r²SCAN-D4": [-8.3, -3.6, -0.1], "ωB97M(2)": [-9.2, -4.0, -0.3]}}, "SiCl4": {"fastest_at_400_°C": "SiCl4 → SiCl3 + Cl", "log10 of a ceiling on the calculated channels' forward rate per second at 200, 300 and 400 °C": {"ωB97M-V": [-33.7, -25.2, -19.3], "PBE0-D3(BJ)": [-31.8, -23.6, -18.0], "r²SCAN-D4": [-31.6, -23.5, -17.9], "ωB97M(2)": [-33.3, -24.9, -19.1], "CCSD(T)": [-32.7, -24.4, -18.6]}}, "H2": {"fastest_at_400_°C": "H2 → 2 H", "log10 of a ceiling on the calculated channels' forward rate per second at 200, 300 and 400 °C": {"ωB97M-V": [-39.8, -31.6, -25.8], "PBE0-D3(BJ)": [-38.0, -30.1, -24.5], "r²SCAN-D4": [-39.4, -31.3, -25.6], "ωB97M(2)": [-39.8, -31.6, -25.8], "CCSD(T)": [-40.2, -31.9, -26.1]}}}}, "simulated_growth": {"about": "Simulated every 25 °C. Growth is the metal's atoms a nm² in the last cycle, and counts from 0.15. It's unlimited, as in chemical vapour deposition, if it's over 30 or if a dose of the precursor by itself still deposits over a quarter as much after 200 to 1,900 s of it, on the shared steps, which lack any traps or routes that this cycle's add. That deposit may then still be changing, by tenfold or more. What one reactant deposits otherwise is named at about that share, and etching is a net loss of the metal. Such rates assume an endless supply of gas. Self-limited growth needn't be saturated, since the cycle may clear the residues that stop a reactant by itself. A window is where growth is self-limited, the metal's share of the deposit is within 9 at.% of the film's, the precursor doesn't go on depositing with its residues, and no foreign solid is named. One is named only if it's favoured at the end of every dose (in unlimited growth, of the precursor's), among the elements and the incomplete set of compounds, nearly all binary, that were calculated. The face also has to hold over one atom a nm² of each of its foreign elements, even if only in whole ligands, so a solid may be favoured within a window too. Of several, the one that gains most for each of its atoms is named, though another may be more stable. Wherever growth passed those tests as self-limited, up to five cycles were also run with the precursor's dose 100 times as long, and likewise with that of any co-reactant with Al or Zn. The precursor's part of a deposit is its metal, and that co-reactant's is all the rest. Unless that part was then under 4.5 atoms a nm², or under 7.5 times the usual growth, whole runs followed with the dose 10 and 100 times as long, and one that swings gives its mean. A rise from one length to the next is steep if each usual dose's length adds over 0.15 atoms a nm², and over a quarter of the usual growth. Growth doesn't count as self-limited where that part passes 45 atoms a nm² (80 for the precursor on a metal, with a co-reactant of Si or B, or with one of Al or Zn where the precursor alone deposits under 0.15) with or after a steep rise, even if it then levels off. Where the hundredfold dose gave under 45, but over 13.5 and over 22.5 times the usual growth, a dose 1,000 times as long was run too, which counts only if its own rise is steep. All those runs start from the clean face, which a longer dose can poison sooner, so a rise can be missed. The amounts are given up to 400 °C, and not for the further runs. All four functionals put every checked deposition from a halide, a carbonyl or RuO4 too far uphill, by about half of its enthalpy's mean size, so a lack of growth, or etching, may be false even where they agree.", "doubt": "The precursor's carbon has no sink in the model's main runs, so any that stays shuts the face, and limits the growth by assumption. A lack of deposition by the precursor alone, or a window's upper end, is therefore no sign that it's stable. In the other limit, if its carbon can also become graphite with no barrier, which may be too easy, the precursor alone first goes on depositing at 350 °C in rev-vdW-DF2. Only bare C atoms and chains become graphite, so any other fragments can jam the face, and delay that by over 100 K. Each functional takes free Co(Me-amd)2 at its own lowest spin, with 1 unpaired electron in rev-vdW-DF2, but 3 in r²SCAN+rVV10. On the face they all began from rev-vdW-DF2's spin, so one that favours another may bind it too weakly, by up to several tenths of an eV.", "rev-vdW-DF2": {"outcomes": {"50 °C": "no growth of CoSi2, with solid C favoured", "75 °C": "no growth of CoSi2, with solid Si3N4 favoured", "100 to 150 °C": "no growth of CoSi2, with solid C favoured", "175 to 200 °C": "self-limited growth, off the film's composition, with solid Si3N4 favoured", "225 °C": "self-limited growth, off the film's composition, with solid C favoured", "250 to 650 °C": "self-limited growth, off the film's composition"}, "°C": [100, 150, 200, 250, 300, 350, 400], "Co in a cycle": [0, 0.12, 0.48, 1.6, 2.7, 2.8, 3.0], "Si in a cycle": [0, 0, 0.48, 0, 0, 0, 0.022], "Co from the precursor alone, with no sink for its carbon": [0, 0, 0, 0, 0, 0.021, 0], "Co from the precursor alone, if its residues can form solids, and its carbon graphite, with no barrier": [0, 0, 0, 0, 0, 2.0, 3.4], "still_changing_in_the_last_cycle": "150 °C", "earlier_cycles_that_did_grow_where_the_last_doesn't,_if_ten_or_more": {"150 °C": 13}, "C left in broken ligands by its first dose": [22, 21, 23, 23, 23, 22, 10], "at_150_°C_where_the_cycles_give_no_growth": {"left_on_each_nm2": {"Co*": 5.0, "CoCl*": 5.0, "CHCN*": 4.6, "NH*": 0.52}, "most_limiting_step": "None was found within a few cycles, but making CH3NC(CH3)NCH2* → CH3NC(CH3)NCH* + H* ten times faster both ways helps later. Over the last 20 of 200 more cycles the mean growth is 0.049 with that haste, and 0.031 without. No other step was followed so long."}}, "r²SCAN+rVV10": {"outcomes": {"50 °C": "no growth of CoSi2, with solid C favoured", "75 to 225 °C": "no growth of CoSi2, with solid Si3N4 favoured", "250 to 375 °C": "self-limited growth, off the film's composition, with solid Si3N4 favoured", "400 to 650 °C": "self-limited growth, off the film's composition"}, "°C": [100, 150, 200, 250, 300, 350, 400], "Co in a cycle": [0, 0, 0.036, 0.31, 1.2, 1.9, 2.2], "Si in a cycle": [0, 0, 0.036, 0.31, 1.2, 0.0065, 0.041], "Co from the precursor alone, with no sink for its carbon": [0, 0.0098, 0, 0, 0, 0, 0], "Co from the precursor alone, if its residues can form solids, and its carbon graphite, with no barrier": [0, 0.0098, 0, 0, 0, 0, 0.0099], "still_changing_in_the_last_cycle": "125 to 150 and 200 °C", "C left in broken ligands by its first dose": [26, 24, 21, 24, 22, 20, 17], "at_225_°C_where_the_cycles_give_no_growth": {"left_on_each_nm2": {"NH*": 7.0, "SiCl*": 5.2, "Co*": 4.8, "Cl*": 0.79}, "most_limiting_step": "None was confirmed. Making H* + N* → NH* ten times faster both ways raises the growth a few cycles later from 0.13 to 0.32, the most of 24 tried that pile up no residue, but that gain fades. Over the last 20 of 200 more cycles the mean growth is 0.14 with that haste, and 0.13 without. No other step was followed so long."}}, "optB88-vdW": {"outcomes": {"50 °C": "no growth of CoSi2, with solid C favoured", "75 to 150 °C": "no growth of CoSi2, with solid Si3N4 favoured", "175 to 200 °C": "self-limited growth, off the film's composition, with solid Si3N4 favoured", "225 to 250 °C": "self-limited growth, off the film's composition, with solid C favoured", "275 to 650 °C": "self-limited growth, off the film's composition"}, "°C": [100, 150, 200, 250, 300, 350, 400], "Co in a cycle": [0.0082, 0.043, 0.6, 2.1, 2.7, 2.9, 4.9], "Si in a cycle": [0, 0.042, 0.6, 0, 0, 0.021, 0.13], "Co from the precursor alone, with no sink for its carbon": [0.0058, 0.022, 0, 0, 0, 0.015, 0], "Co from the precursor alone, if its residues can form solids, and its carbon graphite, with no barrier": [0.0058, 0.022, 0, 0, 0.0051, 3.0, 5.6], "still_changing_in_the_last_cycle": "150 to 175 °C", "earlier_cycles_that_did_grow_where_the_last_doesn't,_if_ten_or_more": {"150 °C": 12}, "C left in broken ligands by its first dose": [23, 22, 20, 22, 23, 18, 6.2], "at_150_°C_where_the_cycles_give_no_growth": {"left_on_each_nm2": {"Co*": 5.0, "CoCl*": 4.3, "CHCN*": 3.6, "CH2*": 1.3}}}, "RPBE": {"outcomes": {"50 to 650 °C": "no growth of CoSi2"}, "°C": [100, 150, 200, 250, 300, 350, 400], "Co in a cycle": [0, 0, 0, 0, 0, 0, 0], "Si in a cycle": [0, 0, 0, 0, 0, 0, 0], "Co from the precursor alone, with no sink for its carbon": [0, 0, 0, 0, 0, 0, "etches all within reach"], "Co from the precursor alone, if its residues can form solids, and its carbon graphite, with no barrier": [0, 0, 0, 0, 0, 0, 0], "where_the_film_loses_almost_only_Si,_which_can't_last": "450 to 650 °C", "C left in broken ligands by its first dose": [0, 0, 0, 0, 0, 0, 0], "at_400_°C_where_the_cycles_give_no_growth": {"left_on_each_nm2": {"Si*": 10, "Co*": 4.6}}}, "rev-vdW-DF2, if every adsorbate crowds every other": {"50 °C": "no growth of CoSi2, with solid Si3N4 favoured", "75 to 150 °C": "no growth of CoSi2, with solid C favoured", "175 °C": "no growth of CoSi2, with solid Si3N4 favoured", "200 to 650 °C": "no growth of CoSi2"}, "rev-vdW-DF2, if a metal atom can join or leave the film with one halogen, as at a kink": {"50 °C": "no growth of CoSi2, with solid C favoured", "75 °C": "no growth of CoSi2, with solid Si3N4 favoured", "100 to 150 °C": "no growth of CoSi2, with solid C favoured", "175 to 200 °C": "self-limited growth, off the film's composition, with solid Si3N4 favoured", "225 °C": "self-limited growth, off the film's composition, with solid C favoured", "250 to 650 °C": "self-limited growth, off the film's composition"}}, "one_simulated_cycle": {"about": "Cycle 98 of rev-vdW-DF2's simulation at 300 °C, on each nm². Only the largest amounts are given.", "doses": [{"dose": "Co(Me-amd)2", "gases_given_off_less_taken_up": {"H2(g)": 16, "HCN(g)": 6.0, "Co(Me-amd)2(g)": -2.7, "C2H2(g)": 2.4}, "left_after_its_purge": {"CHCN*": 5.4, "Co*": 5.0, "CoCl*": 5.0, "N*": 0.12, "C2*": 0.05}, "change_in_solids": {"Co(s)": 2.7}}, {"dose": "SiCl4", "gases_given_off_less_taken_up": {"HCN(g)": 0.088}, "left_after_its_purge": {"CHCN*": 5.3, "Co*": 5.0, "CoCl*": 5.0, "N*": 0.12, "C2*": 0.094}, "change_in_solids": {}}, {"dose": "H2", "gases_given_off_less_taken_up": {"H2(g)": -6.4, "HCN(g)": 4.8, "C2H4(g)": 2.7, "CH4(g)": 0.57}, "left_after_its_purge": {"Co*": 5.0, "CoCl*": 5.0, "N*": 0.58, "NH*": 0.065}, "change_in_solids": {}}]}, "simulated_window_up_to_400_°C": {"rev-vdW-DF2": "none", "r²SCAN+rVV10": "none", "optB88-vdW": "none", "RPBE": "none", "agreement": "No functional has one.", "rev-vdW-DF2, if every adsorbate crowds every other": "none", "rev-vdW-DF2, if a metal atom can join or leave the film with one halogen, as at a kink": "none", "self-limited growth, without the window's other conditions": {"rev-vdW-DF2": "175 to 400 °C", "r²SCAN+rVV10": "250 to 400 °C", "optB88-vdW": "175 to 400 °C", "RPBE": "none"}}}